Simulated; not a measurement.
{"formula": "HgCl2", "space_group": "Pnma", "property": "effective masses", "method": {"name": "r²SCAN+rVV10 without spin–orbit coupling or phonons, as the bare bands' conductivity masses, averaged over each edge's carriers at 300 K", "program": "The DFT code and BoltzTraP2 26.3.1", "known_error": "We have no test on crystals of molecules, whose masses depend strongly on the functional, and whose real carriers often hop as small polarons."}, "notes": ["A carrier's mass is the harmonic mean over directions.", "The distance to the next band is the least at one k-point, among the states within 0.1 eV of the edge.", "The remaining notes are on the crystal's structure and ground state.", "In a crystal of molecules, the gap in r²SCAN+rVV10 was typically 35 to 45% narrower than by G₀W₀ in our tests."], "values": {"electron_mass_mₑ": 0.56, "electron_masses_by_direction_mₑ": {"along a": 0.39, "along c": 0.58, "along b": 0.87}, "electron_density_of_states_mass_mₑ": 0.58, "effective_density_of_conduction_states_at_300_K_per_cm3": 1.1e+19, "conduction_bottom_at": "Γ", "distance_to_the_next_conduction_band_eV": 0.8, "hole_mass_mₑ": 1.8, "hole_masses_by_direction_mₑ": {"along b": 1.2, "along c": 1.4, "along a": 5.0}, "hole_density_of_states_mass_mₑ": 1.8, "effective_density_of_valence_states_at_300_K_per_cm3": 6.2e+19, "valence_top_at": "Γ", "distance_to_the_next_valence_band_eV": 0.0}, "structure": {"cell": {"a": 12.642, "b": 5.863, "c": 4.27}, "sites": [["Hg", "4c", 0.1249, 0.25, 0.0463], ["Cl", "4c", 0.2675, 0.25, 0.3831], ["Cl", "4c", 0.4833, 0.25, 0.7941]], "relaxed_in": "r²SCAN+rVV10", "starting_structure": "a measured one from the Crystallography Open Database"}, "ground_state": {"method": "r²SCAN+rVV10", "program": "dft", "energy_above_hull_meV_per_atom": 0, "magnetic_order": "none"}, "run_times": {"this_property": ["r²SCAN+rVV10 single point with band energies, 5 runs (12 atoms, 32 k-points): from 7 s (bands at 42 k-points) to 18 s (bands at 320 k-points) on 16 vCPUs (AMD EPYC), summing to 71 s.", "r²SCAN+rVV10 single point with band energies (12 atoms, 32 k-points, bands at 21 k-points): 12 s on 4 vCPUs (AMD EPYC).", "BoltzTraP2, band interpolation and Boltzmann transport (12 atoms, 8 bands, 477 irreducible k-points): 17 s on 4 vCPUs (Intel Xeon).", "Together these used 21 vCPU-minutes."]}}